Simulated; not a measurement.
{"fragment": "AlCl3", "formula": "AlCl3", "covered_by": "CH2CHCH2*, 3 in the cell, or 2.9 a nm²", "face": "IrAl(110)", "about": "Part of a network of reactions for the thermal atomic layer deposition of IrAl on itself. The slab was cut from the crystal at rev-vdW-DF2's lattice (a = 3.006 Å), and is 6.5 Å thick, with its lowest 50% of atoms held and Al and Ir outermost. In rev-vdW-DF2 it had the lowest surface energy, by only 1 to 3%, of 8 endings of 5 low-index faces that aren't polar, each in its smallest cell, at chemical potentials midway between those of the film's equilibria with its two neighbouring solids. In rev-vdW-DF2's tests of this slab with Cl, CO and an adatom, a finer k-mesh than the energies' moved an energy of adsorption by up to 0.04 eV (2.2%), a wider cell (where the site was the same) by 0.02 eV (1.0%), and more held layers by 0.08 eV (4.1%), where the percentages are of those energies' mean size.", "method": "Plane-wave PAW DFT in our DFT code. rev-vdW-DF2 made the structures and vibrations, from starts that learned potentials proposed, and r²SCAN+rVV10, optB88-vdW and RPBE are single points on those structures. optB88-vdW is close kin to rev-vdW-DF2, so their agreement shows little. RPBE has no dispersion, so it binds large fragments too weakly, to the slab and to each other. A star marks what is adsorbed. Energies are electronic, with no zero-point energy unless they say so. PET-MAD ran with D3 dispersion. The slab is Al32Ir32, with its lowest 32 atoms held, in a cell of 1.02 nm² by 25 Å, with a dipole correction. Its k-mesh is 2×2 shifted for structures and 3×3 for energies, which are extrapolated from a Gaussian smearing of 0.2 eV. Each energy had a search for lower electronic states. rev-vdW-DF2's also tested for a magnet, and the other methods have spin only where it found one. In a bond or a structure the slab's atoms are marked (s) and the layer's (l), and z is from the slab's highest atom under the layer alone. Atoms count as bonded within 1.22 times the sum of their covalent radii plus 0.1 Å, and hollows of different stacking aren't told apart. Wavenumbers are with the slab held still, so by the reduced mass the stretch of a bond to one of its atoms is too low, by up to about half where that atom is much the lighter. The layer is held still too, so the stretch of a heavy atom's bond to one of its light atoms can be several times too low. The layer's copies are spectators, and whatever the equation names is added to them. Every structure has that same count, which stay whole on the slab but are arranged anew, and its energy is taken against the layer alone, as its own search arranged it, which needn't be the lowest way. What is added can squeeze the spectators into the rest of a small cell, which can cost more than on a wide face at this coverage. Only a metal atom that is added, bare or in a complex, may bond to spectators, and not if one of its ligands is their like. Any other bond to one counts as another species, and so as another step. Whether such a layer would form, or last at a process's temperature, isn't tested here.", "the_layer_alone_in_rev-vdW-DF2": {"copies_by_their_bonds": {"C to 1 Ir (×3)": 3}}, "known_errors": ["Against 9 binding energies of H, O and small molecules on Ru, Rh and Ir, derived from measurements, the mean absolute error was 0.33 eV (29% of the mean size) in rev-vdW-DF2, 0.49 (43%) in r²SCAN+rVV10, 0.33 (29%) in optB88-vdW and 0.29 (25%) in RPBE. In rev-vdW-DF2, all of them were too strong. RPBE's error is mostly that of NH₃ and two alkanes, which it binds too weakly or not at all. In rev-vdW-DF2, 7 differences between them of over 0.2 eV (0.61 on average) were 25% off, and 100% had the right sign. So rev-vdW-DF2 missed our pass mark (0.2 eV and 25%, with differences under 50% off and 85% right in sign). Trends between faces are barely tested. No measured case had a halogen, a precursor or a large ligand, or was on Mo or a compound.", "In all 26 whole reactions that were checked against tabulated enthalpies (of metal halides, carbonyls and RuO₄), all four methods put the way from the gaseous precursor to the film too far uphill, by a mean 1.6 to 1.9 eV a molecule (47% to 57% of the mean size). Their spread doesn't show this error, and how it's shared among the steps is unknown.", "That check is of clean faces. Among spectators only two values were checked, water's binding among O on Ru and CO's barrier to burning among O on Rh (with 0.44 of a layer, against the measured 0.5), and the mean absolute error was 0.18 eV (20% of the mean size) in rev-vdW-DF2, 0.33 (37%) in r²SCAN+rVV10, 0.18 (21%) in optB88-vdW and 0.27 (30%) in RPBE. These are too few for a pass.", "A lower arrangement may exist. A fragment that is no step's reactant has seldom had such a start.", "Of 161 random states and tops on covered faces, a search twice as long from another seed found one lower by over 0.1 eV for 29 (18%), by 1.12 eV at most, and only a higher one for 25. It found one for 1 of the 2 that had none.", "In 14 random cases with no spin in the narrower cells, VASP's r²SCAN+rVV10 gave the saddles' heights over their two ends within 0.008 eV of this program's on average (1.0% of their mean size), and 0.04 eV at worst."], "search": "The learned potential PET-MAD relaxed 56 starts, and then 32 changes to the lowest. The starts brought the free molecule down onto the layer or into a hole in it, or took its poses from the clean face, so a lower form may lie behind a barrier. Another learned potential relaxed the lowest again. DFT relaxed 6 of the proposed structures.", "reaction": "AlCl3(g) → AlCl3*", "its_energy_eV": {"covered": {"rev-vdW-DF2": -2.49, "r²SCAN+rVV10": -2.82, "optB88-vdW": -2.52, "RPBE": -1.0, "range": "1.82 eV, 82% of their mean size (0.33 eV without RPBE)", "signs": "agree"}, "clean": {"rev-vdW-DF2": -2.08, "r²SCAN+rVV10": -2.29, "optB88-vdW": -2.08, "RPBE": -1.08}}, "rise_from_the_clean_face_eV": {"rev-vdW-DF2": -0.41, "r²SCAN+rVV10": -0.53, "optB88-vdW": -0.44, "RPBE": 0.08, "range": "0.61 eV, 167% of their mean size (0.12 eV without RPBE)", "signs": "differ, but only by RPBE's"}, "entrance": "PET-MAD pressed the molecule through the layer onto the slab and lifted it off in several ways, and DFT relaxed only the highest point of the lowest one or two, with the height of its centre held and springs that keep its bonds from stretching far, which can raise it. A point whose layer then moved by over 0.8 Å is passed over, so the easiest way in may be lower. It lay 4.6 Å from the slab, and at -0.58 eV against the free molecule in rev-vdW-DF2. So no clear barrier over the gas was seen, but the potential may hide one further in. The layer moved by up to 0.6 Å in that relaxation, so a point further in may lie higher.", "in_rev-vdW-DF2": {"bonded": "Al to 1 Ir; Cl to 1 Ir", "bonded_on_the_clean_face": "Al to 1 Al and 1 Ir; Cl to 1 Ir; Cl to 1 Al", "bonds_to_the_slab_Å": {"Al1–Ir(s)": [2.45], "Cl2–Ir(s)": [2.54]}, "own_bonds_Å": {"Al1–Cl2": 2.32, "Al1–Cl3": 2.18, "Al1–Cl4": 2.18}, "bader_charge_e": -0.07, "bader_charges_e": {"Al1": 2.23, "Cl2": -0.67, "Cl3": -0.81, "Cl4": -0.81}, "work_function_eV": {"the_layer_alone": 3.97, "with_it": 5.05}, "wavenumbers_cm-1": "41 56 86 95 114 144 154 183 236 315 437 447", "to_the_nearest_spectators_Å": ["Cl3–H(l) 2.45", "Cl4–H(l) 2.46", "Al1–H(l) 2.86"], "structure_Å": "Al1 0.00 0.00 2.26; Cl2 -1.33 -1.90 2.40; Cl3 -1.15 1.38 3.49; Cl4 1.69 -0.56 3.51; Ir(s) 0.34 0.42 -0.14; Ir(s) -1.35 -1.97 -0.14; H(l) -2.73 2.98 2.51; H(l) 3.69 -1.58 2.51; H(l) 1.89 2.11 2.61"}, "run_times": ["a search for a fragment's layers with the learned potential PET-MAD (144 atoms): 3,051 s on 16 vCPUs (AMD EPYC).", "anneals by molecular dynamics, and relaxations with a learned potential, and not DFT (88 atoms): 95 s on one shared H100.", "relaxations with a learned potential, and not DFT, 2 runs (88 to 92 atoms): 1 to 2 s each on one shared H100.", "rev-vdW-DF2 relaxation of a slab in our DFT code, 10 runs (88 to 92 atoms): 71 to 342 s each on 16 vCPUs (AMD EPYC, Intel Xeon).", "rev-vdW-DF2 single point on a slab in our DFT code, with a search for lower electronic states, 5 runs (88 to 92 atoms): 20 to 283 s each on 16 vCPUs (AMD EPYC).", "a search for a fragment's poses with the learned potential PET-MAD (68 atoms): 515 s on 16 vCPUs (AMD EPYC).", "a search for a fragment's poses among spectators with the learned potential PET-MAD (92 atoms): 825 s on 16 vCPUs (Intel Xeon).", "r²SCAN+rVV10 single point on a slab in our DFT code, with a search for lower electronic states, 3 runs (88 to 92 atoms): 114 to 162 s each on 16 vCPUs (AMD EPYC).", "optB88-vdW single point on a slab in our DFT code, with a search for lower electronic states, 3 runs (88 to 92 atoms): 33 to 61 s each on 16 vCPUs (AMD EPYC, Intel Xeon).", "RPBE single point on a slab in our DFT code, with a search for lower electronic states, 3 runs (88 to 92 atoms): 25 to 39 s each on 16 vCPUs (AMD EPYC).", "rev-vdW-DF2 force constants of an adsorbate by finite differences in our DFT code (92 atoms): 322 s on 16 vCPUs (AMD EPYC).", "rev-vdW-DF2 relaxation with a molecule's height held in our DFT code, with the learned potential PET-MAD choosing the steps, 2 runs (92 atoms): 72 to 106 s each on 16 vCPUs (AMD EPYC)."]}